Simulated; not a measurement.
{"formula": "ZrNi15Ge4", "space_group": "P4/mmm", "property": "electric field gradients and quadrupole couplings", "method": {"name": "r²SCAN", "program": "our DFT code", "known_error": "In our tests on 74 crystals, 83 quadrupole couplings of various elements lay typically 10% from the measured ones, and within 25% four times in five, though small ones can be far off."}, "notes": ["The gradients are for atoms at rest. Vzz is the tensor's principal value of largest size. A coupling is the size of eQVzz/h, for the isotope's tabulated quadrupole moment Q (Stone, IAEA, INDC(NDS)-0833, 2021). A site's number counts its element's sites in the structure's order."], "caution": "Some of these results are doubtful; see the notes after them.", "values": {"sites": {"Zr": {"Vzz_1e21_V_per_m2": 1.9, "asymmetry": 0.0, "isotope": "91Zr", "quadrupole_coupling_size_MHz": 8.09, "highest_NQR_line_MHz": 2.43}, "Ni1": {"Vzz_1e21_V_per_m2": -5.05, "asymmetry": 0.0, "isotope": "61Ni", "quadrupole_coupling_size_MHz": 19.8, "highest_NQR_line_MHz": 9.9}, "Ni2": {"Vzz_1e21_V_per_m2": -4.95, "asymmetry": 0.04, "isotope": "61Ni", "quadrupole_coupling_size_MHz": 19.4, "highest_NQR_line_MHz": 9.7}, "Ni3": {"Vzz_1e21_V_per_m2": -4.93, "asymmetry": 0.0, "isotope": "61Ni", "quadrupole_coupling_size_MHz": 19.3, "highest_NQR_line_MHz": 9.65}, "Ni4": {"Vzz_1e21_V_per_m2": -5.04, "asymmetry": 0.0, "isotope": "61Ni", "quadrupole_coupling_size_MHz": 19.7, "highest_NQR_line_MHz": 9.87}, "Ni5": {"Vzz_1e21_V_per_m2": -4.0, "asymmetry": 0.02, "isotope": "61Ni", "quadrupole_coupling_size_MHz": 15.7, "highest_NQR_line_MHz": 7.83}, "Ni6": {"Vzz_1e21_V_per_m2": -5.11, "asymmetry": 0.05, "isotope": "61Ni", "quadrupole_coupling_size_MHz": 20.0, "highest_NQR_line_MHz": 10.0}, "Ge1": {"Vzz_1e21_V_per_m2": 0.0}, "Ge2": {"Vzz_1e21_V_per_m2": -0.06, "asymmetry": 0.0, "Vzz_axis": "along c", "isotope": "73Ge", "quadrupole_coupling_size_MHz": 0.297, "highest_NQR_line_MHz": 0.05}}}, "structure": {"cell": {"a": 3.584, "c": 17.724}, "sites": [["Zr", "1a", 0, 0, 0], ["Ni", "1c", 0.5, 0.5, 0], ["Ni", "2e", 0, 0.5, 0.5], ["Ni", "2h", 0.5, 0.5, 0.2064], ["Ni", "2h", 0.5, 0.5, 0.4018], ["Ni", "4i", 0, 0.5, 0.1085], ["Ni", "4i", 0, 0.5, 0.3037], ["Ge", "2g", 0, 0, 0.2059], ["Ge", "2g", 0, 0, 0.4021]], "relaxed_in": "r²SCAN", "starting_structure": "a calculated one from the Alexandria database"}, "ground_state": {"method": "r²SCAN", "program": "our DFT code", "energy_above_hull_meV_per_atom": 18, "magnetic_order": "none"}, "notes_on_the_results": {"notes": ["By Löwdin's projections, Ge2's p orbital along the axis of Vzz holds 1.03 electrons, and the two across it 1.04 each on average. These counts move charge from anions to cations, so they compare only between sites with like neighbours, and to about 0.03 electron. In our tests an imbalance of under 0.2 electron followed the gradient poorly.", "At Ge1, Vzz is under 0.005 in size, and is counted as zero.", "The gradient at Ni1, Ni2, Ni3, Ni4, Ni5 and Ni6 is less sure than the known error says. In our repeats of gradients over 0.3 × 10²¹ V/m² that passed our other checks, our DFT code's and VASP's sizes differed by over a quarter at 17 of 48 sites of Ni and 12 of 44 of Ir, against 4% of all others.", "At Zr, Ni1, Ni2, Ni3, Ni4, Ni5 and Ni6, a coarser mesh of k-points may change the gradient by up to a quarter, or by 0.04 × 10²¹ V/m² where it is small."]}, "run_times": {"this_property": ["Our DFT code, r²SCAN single point with electric field gradients, 2 runs (20 atoms): 45 s (392 k-points) and 46 s (900 k-points) on 16 vCPUs (Intel Xeon).", "Our DFT code, r²SCAN single point (20 atoms, 1,014 k-points, spin-polarised): 9.1 min on 16 vCPUs (Intel Xeon).", "Together these used 2.8 vCPU-hours."]}}